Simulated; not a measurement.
{"formula": "NaAg2LaCl6", "space_group": "R-3", "property": "band gap", "method": {"name": "HSE06, without phonons or spin–orbit coupling, but for the values that name the coupling", "program": "dft"}, "notes": ["HSE06's band edges were sought on its k-mesh, at points where the ground state's bands lie at or near their edges, and where its own levels pointed to a narrower gap. So a place that symmetry doesn't fix is usually taken from those bands, and is only rough.", "Coordinates of k are in the reciprocal axes of the conventional cell."], "values": {"band_gap_eV": 4.8, "gap_type": "indirect, but nearly direct", "valence_top_at": "near k = (0.61, −0.33, 0.94)", "conduction_bottom_at": "Γ", "least_direct_gap_eV": 4.82, "least_direct_gap_at": "Γ", "band_gap_with_spin_orbit_eV": 4.72}, "structure": {"cell": {"a": 6.86, "c": 19.33}, "sites": [["Na", "3a", 0, 0, 0], ["Ag", "6c", 0, 0, 0.1812], ["La", "3b", 0, 0, 0.5], ["Cl", "18f", 0.0027, 0.3217, 0.0857]], "relaxed_in": "r²SCAN+rVV10", "starting_structure": "a calculated one from the Alexandria database"}, "ground_state": {"method": "r²SCAN+rVV10", "program": "dft", "energy_above_hull_meV_per_atom": 73, "band_gap_eV": 3.77, "magnetic_order": "none"}, "notes_on_the_results": {"notes": ["The gap with spin–orbit coupling is HSE06's, less the 0.08 eV that the coupling takes from the gap in r²SCAN on this structure.", "The remaining notes are on the crystal's structure and ground state.", "The crystal's relaxation began in space group P1 with 10 atoms in the primitive cell, and ended within 0.03 Å of the higher symmetry of space group R-3."], "on_the_method": {"known_error": "In our tests on ten ionic halides to which it gave 4 to 6 eV, HSE06 was 1.1 to 2.6 eV narrower than the measured band gap."}}, "run_times": {"this_property": ["HSE06 single point with band energies (10 atoms, 3×3×3 k-mesh, bands at 12 k-points): 74 s on 16 vCPUs (Intel Xeon).", "r²SCAN single point (10 atoms, 48 k-points): 19 s on 4 vCPUs (Intel Xeon).", "r²SCAN single point (10 atoms, 168 k-points): 21 s on 16 vCPUs (Intel Xeon).", "r²SCAN single point with band energies, 2 runs (10 atoms, 48 k-points): 10 s (bands at 113 k-points) and 13 s (bands at 70 k-points) on 16 vCPUs.", "r²SCAN+SOC single point with band energies (10 atoms, 48 k-points, with a search for the band edges over many further k-points): 36 s on 16 vCPUs (Intel Xeon).", "Together these used 42 vCPU-minutes.", "Of these, the runs added for a study of the band edges with spin–orbit coupling (methods run: r²SCAN, r²SCAN+SOC) used 23 vCPU-minutes.", "A calculation may also rest on runs that weren't added for it."]}}